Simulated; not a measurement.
{"property": "cleavage", "host": "Sb", "host_structure": "A7", "plane": "(0 1 -1 2)", "series": ["The cleavage of A7 Sb", "The cleavage of A7 crystals on (0 1 -1 2)"], "definition": "The work of separation is the energy to part the crystal at a cut, per unit area, and so is the sum of the two new faces' energies. The rigid one moves the two sides apart with no atom relaxed, and the traction is its slope with the opening. The cut is the one with the lowest relaxed work that was found in the plane's own cell, and the lowest work also counts any wider cell that was searched. Griffith's toughness is the stress intensity at which a sharp mode-I crack on this plane releases the lowest work, by anisotropic elasticity in plane strain. It is given as a range over the directions of the crack's front. It leaves out lattice trapping and plastic flow, so a ductile metal's real toughness is far higher. The z axis is the plane's normal, so a slab's upper face is (0 1 -1 2).", "method": "r²SCAN in VASP 6.6.1 (a patched build), on 10 atoms that are 15.8 Å thick, in a cell of 4.34 × 4.62 Å, with about 12.5 Å of vacuum once they're apart. The learned potential PET-MAD ranked 3 cuts of the plane's own cell, and searched the lowest for other forms, in 36 relaxations from shakes and bursts of heat. It searched 3 doubled cells and the 2×2 one likewise, for reconstructions and stepped cuts, in 501 more. r²SCAN then relaxed the starts that are listed, and every value and structure here is DFT's. No atom was added or removed, and a reconstruction of a longer period would be missed. Proposed forms in which a layer peels off, or a whole dense plane of a clean face slides onto other sites, were left out, since in a metastable crystal they begin another phase. The slab's middle, with 2 of its atoms, was held as in the crystal. The rest was relaxed on 64 k-points, and the energy is on 162 k-points, with Methfessel–Paxton smearing of 0.16 eV and, where its faces differ, a dipole correction. A relaxation had that only if the slab has a gap and its two vacuum levels differ by over 1 eV. The closed cell has the same points in the plane, and its cut was opened by lengthening its third vector, with fewer points along that as it opens, which can move the curve's tail by up to 3% of the work. All values are from plane waves to 600 eV and the PAW dataset Sb_d_GW. Stresses were corrected for the basis's Pulay stress. The clean cells were run without spin. PBEsol, RPBE and r²SCAN+rVV10 repeated the key energies, and the traction at r²SCAN's peak, as single points on its structures, strained to their own lattices, but for r²SCAN+rVV10, which is on r²SCAN's. The other functionals had the starting moments of r²SCAN's magnetic states, and tried no others. Bader's charges are from critic2. Neighbours are listed out to 3.57 Å, or to 1.22 times the nearest one's distance if that is more, and gaps are those on the k-mesh. There is no spin–orbit coupling, zero-point motion or temperature.", "known_errors": "The main method missed its check against published measurements, most of them taken from abstracts or at second hand: Griffith's toughness was off by 64% (1.3 MPa√m) at the median of 12 measured planes of metallic crystals, and too low in 9, as plastic flow adds to the real one, and the order was right in 60% of the pairs whose measurements differ by over 30%. The plane of lowest toughness was one that is seen to cleave most readily in 36 of 47 crystals. In a sample of planes, a finer k-mesh or a thicker slab moved the work by under 1%, but by 3% where a face reconstructs deeply. Single points in a second code, our DFT code, on the same structures gave most works within 2%, and all within about 4%. With dispersion a slab still attracts its images: twice the vacuum raised such functionals' works by up to 0.013 J/m², which is 3% of a layered crystal's. A harder search of the wider cells was then added wherever a wider form competes, except in metallic elements, but such a plane may have a still lower one. The traction is that of the cut of the lowest rigid work, and on the learned potential another cut's peak is over 10% lower in 4% of planes.", "doubts": ["Some of these results are doubtful; see the notes after them."], "rigid_work_of_separation_J_per_m2": {"r2SCAN": 0.955, "PBEsol": 0.968, "RPBE": 0.692, "r2SCAN+rVV10": 1.23}, "relaxed_work_of_separation_J_per_m2": {"r2SCAN": 0.599, "PBEsol": 0.72, "RPBE": 0.345, "r2SCAN+rVV10": 0.855}, "agreement_on_the_lowest_work": "The methods span 0.51 J/m², or 81% of their mean size.", "peak_traction_GPa": {"r2SCAN": 7.06, "PBEsol": 7.42, "RPBE": 5.79, "r2SCAN+rVV10": 7.84}, "agreement_on_the_traction": "The methods span 2.05 GPa, or 29% of their mean size.", "opening_at_the_peak_r2SCAN_ang": 0.49, "Griffith_toughness_r2SCAN_MPa_sqrt_m": [0.2, 0.204], "stiffness_along_the_normal_r2SCAN_GPa": 110, "cut": {"bonds_broken_in_the_cell": "1 Sb–Sb of 2.92 Å, 1 Sb–Sb of 3.45 Å", "outermost_atoms": "1 Sb on both faces", "gap_between_its_atomic_planes_ang": 2.92, "bonds_broken_per_nm2": 10.0, "rigid_work_per_broken_bond_r2SCAN_eV": 0.6}, "perfect_crystal_r2SCAN": {"space_group": "R-3m (166)", "conventional_cell_to_which_the_indices_refer": {"a_ang": 4.343, "c_ang": 11.626, "gamma": 120.0}, "atoms": [{"element": "Sb", "neighbours_ang": "3 Sb at 2.925, 3 Sb at 3.451", "bader_charge_e": 0.0}]}, "rigid_opening_r2SCAN": {"columns": ["opening_ang", "energy_J_per_m2", "traction_GPa"], "rows": ["0 | 0.0 | -0.01", "0.15 | 0.036 | 4.41", "0.3 | 0.12 | 6.4", "0.45 | 0.222 | 7.05", "0.49 | 0.25 | 7.06", "0.6 | 0.328 | 6.94", "0.8 | 0.46 | 6.19", "1.05 | 0.6 | 4.94", "1.4 | 0.741 | 3.18", "1.9 | 0.855 | 1.53", "2.6 | 0.922 | 0.52", "3.6 | 0.948 | 0.07", "apart | 0.955 | –"]}, "starts_on_the_coarser_mesh_r2SCAN": [{"start": "the rigid cut", "work_J_per_m2": 0.6, "ended": "as the one given"}, {"start": "a shake of the best", "work_J_per_m2": 0.6}], "relaxed_slab_r2SCAN": {"work_function_eV": 4.26, "outermost_atoms_of_either_face": [{"element": "Sb", "depth_ang": 0.0, "moved_outwards_ang": -0.27, "moved_sideways_ang": 0.33, "neighbours_ang": "2 Sb at 2.876, 1 Sb at 2.971, 2 Sb at 3.492", "bader_charge_e": -0.01}, {"element": "Sb", "depth_ang": 0.1, "moved_outwards_ang": -0.13, "moved_sideways_ang": 0.4, "neighbours_ang": "2 Sb at 2.876, 1 Sb at 2.930, 2 Sb at 3.492", "bader_charge_e": -0.02}], "structure": {"cell_ang": [[4.343, 0.0, 0.0], [0.0, 4.616, 0.0], [0.0, 0.0, 25.4]], "atoms_ang": ["Sb 2.172 0.549 6.518", "Sb 0.000 7.898 6.617", "Sb 4.343 -1.682 9.526", "Sb 2.172 5.598 9.457", "Sb 6.515 -3.872 12.566", "Sb 4.343 3.415 12.801", "Sb 8.687 -6.055 15.910", "Sb 6.515 1.225 15.841", "Sb 10.858 -8.355 18.750", "Sb 8.687 -1.007 18.849"]}}, "notes_on_the_results": {"doubts": ["The clean slab's relaxation reaches its held middle, whose bonds changed by up to 6.6% and whose forces reach 0.5 eV/Å. So a thicker slab may give a lower work."]}, "run_times": ["r²SCAN relaxation of the crystal, in VASP (2 atoms): 764 s on 16 vCPUs (AMD EPYC).", "a search of cuts and their faces on the learned potential PET-MAD (10 atoms): 93 s on 16 vCPUs (AMD EPYC).", "r²SCAN relaxation of a slab, in VASP (10 atoms): 2,274 s on 16 vCPUs (Intel Xeon).", "r²SCAN relaxation of a slab, from a shake, in VASP (10 atoms): 2,146 s on 16 vCPUs (Intel Xeon).", "r²SCAN single point of the closed cell, in VASP (10 atoms): 819 s on 16 vCPUs (AMD EPYC).", "r²SCAN single point of a slab, in VASP, 2 runs (10 atoms): 618 to 893 s each on 16 vCPUs (AMD EPYC, Intel Xeon).", "r²SCAN single point of a partly opened cut, in VASP, 11 runs (10 atoms): 983 to 2,004 s each on 16 vCPUs (AMD EPYC, Intel Xeon).", "PBEsol relaxation of the crystal, in VASP (2 atoms): 199 s on 16 vCPUs (AMD EPYC).", "PBEsol single point of the closed cell, in VASP (10 atoms): 457 s on 16 vCPUs (AMD EPYC).", "PBEsol single point of a slab, in VASP, 2 runs (10 atoms): 338 to 437 s each on 16 vCPUs (AMD EPYC).", "PBEsol single point of a partly opened cut, in VASP (10 atoms): 1,303 s on 16 vCPUs (AMD EPYC).", "RPBE relaxation of the crystal, in VASP (2 atoms): 324 s on 16 vCPUs (AMD EPYC).", "RPBE single point of the closed cell, in VASP (10 atoms): 1,006 s on 16 vCPUs (AMD EPYC).", "RPBE single point of a slab, in VASP, 2 runs (10 atoms): 397 to 597 s each on 16 vCPUs (AMD EPYC).", "RPBE single point of a partly opened cut, in VASP (10 atoms): 819 s on 16 vCPUs (AMD EPYC).", "r²SCAN+rVV10 single point of the closed cell, in VASP (10 atoms): 817 s on 16 vCPUs (AMD EPYC).", "r²SCAN+rVV10 single point of a slab, in VASP, 2 runs (10 atoms): 1,104 to 1,167 s each on 16 vCPUs (AMD EPYC).", "r²SCAN+rVV10 single point of a partly opened cut, in VASP (10 atoms): 1,181 s on 16 vCPUs (Intel Xeon).", "a search of faces in a wider cell on the learned potential PET-MAD, 4 runs (20 to 40 atoms): 158 to 629 s each on 16 vCPUs (AMD EPYC).", "r²SCAN phonons and stiffness of the unstrained crystal, in VASP (32 atoms): 14,512 s on 32 vCPUs (AMD EPYC)."]}